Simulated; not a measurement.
{"series": "A molecule breaks one of a surface atom's bonds (the etchant: HF; the surface: Ge(111), with one H on each top Ge atom; the site: 1; the bond: to *Ge (a back bond); the atom's end groups: HCl₂; the atom's bonds to the solid: 1; the added atom: Ge)", "what_changes": "the proton's relay", "about": "These values are gathered from the members' own records, and the series may have further members that aren't given here. A pair of members is compared in the methods that have both. The methods disagree on it if two put it in opposite orders, each by more than any stated margin, and it's otherwise too close to tell if one is within that margin. Signs are counted likewise. A percentage is null where the mean size is within the margin. Agreement between methods doesn't show that they're right.", "quantities": [{"quantity": "the barrier from the lowest earlier minimum on the surface to the saddle, in eV"}, {"quantity": "the largest rise on the whole way from the reactants to the products, any desorption included, in eV"}, {"quantity": "the saddle's energy from the gas, in eV"}, {"quantity": "the adsorption energy, in eV", "methods_and_checks": ["Plane-wave PAW DFT on slabs in VASP 6.6.1, with no zero-point terms. A learned potential proposed the structures, r²SCAN+rVV10 converged them, and any other method is a single point on those. Where 17 saddles from the same search were set against experiments, mostly for small molecules on silicon and metals, r²SCAN+rVV10's energy from the gas was off by 0.38 eV on average (70% of their mean size), and too low in 16. Against seven measured activation energies of eliminations from silanes, halodisilanes and germanes in the gas, r²SCAN+rVV10 with zero-point terms was off by 0.18 eV on average (8%), and missed our mark on the changes between like reactions (0.28 eV off, or about 100% of their mean size). On those molecules ωB97M-V (7%) and CCSD(T) (5%) met our marks. The highest step of one atom's removal didn't predict the measured activation energies of eight whole etches of Si and SiO₂, and missed our mark. Three of those, all by halogens or their atoms, had a stage for which no path to a stable product was found, and the other five were off by 0.8 eV on average (about 80%). These checks, and any counts of repeated searches, are from calculations in our DFT code, another code. The quickest 26 of 28 steps that were searched afresh in both codes had the same sort of outcome, though in one a search found only a part of the path. Their r²SCAN+rVV10 barriers and other energies differed by a mean 0.018 eV (under 2%), and by at most 0.05 eV but for two reaction energies (0.13 and 0.28 eV), whose searches probably found different products. The other 2 weren't compared. RPBE has no dispersion term, so can put a state that dispersion binds, as it does a large adsorbed molecule, far too high. The methods' agreement is therefore also counted without it. A value “on a cluster” is a hybrid's on the slab, corrected to the named method on a cluster that is cut from it, and so isn't independent of that hybrid's."], "members": [{"member": "H₂O", "note": "Its own record lists a doubt.", "r²SCAN+rVV10": -0.89, "HSE06-D3(BJ)": -0.8, "rev-vdW-DF2": -0.83, "RPBE": -0.38, "ωB97M-V on a cluster": -0.74}, {"member": "none", "r²SCAN+rVV10": -0.29, "HSE06-D3(BJ)": -0.24, "rev-vdW-DF2": -0.26, "RPBE": -0.05, "ωB97M-V on a cluster": -0.24}], "agreement": {"margin": 0.03, "all methods but RPBE and ωB97M-V on a cluster": {"on_each_member's_sign": {"agree": 2, "disagree": 0}, "on_each_pair's_order": {"agree": 1, "disagree": 0}}, "all methods": {"on_each_member's_sign": {"agree": 2, "disagree": 0}, "on_each_pair's_order": {"agree": 1, "disagree": 0}}, "HSE06-D3(BJ) against r²SCAN+rVV10": {"on_each_member's_sign": {"agree": 2, "disagree": 0}, "on_each_pair's_order": {"agree": 1, "disagree": 0}, "mean_difference": 0.07, "mean_absolute_difference_as_percent_of_the_mean_size": 11.9, "mean_absolute_difference_in_changes_between_members_as_percent_of_their_mean_size": 6.7}, "rev-vdW-DF2 against r²SCAN+rVV10": {"on_each_member's_sign": {"agree": 2, "disagree": 0}, "on_each_pair's_order": {"agree": 1, "disagree": 0}, "mean_difference": 0.045, "mean_absolute_difference_as_percent_of_the_mean_size": 7.6, "mean_absolute_difference_in_changes_between_members_as_percent_of_their_mean_size": 5.0}, "RPBE against r²SCAN+rVV10": {"on_each_member's_sign": {"agree": 2, "disagree": 0}, "on_each_pair's_order": {"agree": 1, "disagree": 0}, "mean_difference": 0.375, "mean_absolute_difference_as_percent_of_the_mean_size": 63.6, "mean_absolute_difference_in_changes_between_members_as_percent_of_their_mean_size": 45.0}, "ωB97M-V on a cluster against r²SCAN+rVV10": {"on_each_member's_sign": {"agree": 2, "disagree": 0}, "on_each_pair's_order": {"agree": 1, "disagree": 0}, "mean_difference": 0.1, "mean_absolute_difference_as_percent_of_the_mean_size": 16.9, "mean_absolute_difference_in_changes_between_members_as_percent_of_their_mean_size": 16.7}}}, {"quantity": "the reaction energy, in eV", "methods_and_checks": ["Plane-wave PAW DFT on slabs in VASP 6.6.1, with no zero-point terms. A learned potential proposed the structures, r²SCAN+rVV10 converged them, and any other method is a single point on those. Where 17 saddles from the same search were set against experiments, mostly for small molecules on silicon and metals, r²SCAN+rVV10's energy from the gas was off by 0.38 eV on average (70% of their mean size), and too low in 16. Against seven measured activation energies of eliminations from silanes, halodisilanes and germanes in the gas, r²SCAN+rVV10 with zero-point terms was off by 0.18 eV on average (8%), and missed our mark on the changes between like reactions (0.28 eV off, or about 100% of their mean size). On those molecules ωB97M-V (7%) and CCSD(T) (5%) met our marks. The highest step of one atom's removal didn't predict the measured activation energies of eight whole etches of Si and SiO₂, and missed our mark. Three of those, all by halogens or their atoms, had a stage for which no path to a stable product was found, and the other five were off by 0.8 eV on average (about 80%). These checks, and any counts of repeated searches, are from calculations in our DFT code, another code. The quickest 26 of 28 steps that were searched afresh in both codes had the same sort of outcome, though in one a search found only a part of the path. Their r²SCAN+rVV10 barriers and other energies differed by a mean 0.018 eV (under 2%), and by at most 0.05 eV but for two reaction energies (0.13 and 0.28 eV), whose searches probably found different products. The other 2 weren't compared. RPBE has no dispersion term, so can put a state that dispersion binds, as it does a large adsorbed molecule, far too high. The methods' agreement is therefore also counted without it. A value “on a cluster” is a hybrid's on the slab, corrected to the named method on a cluster that is cut from it, and so isn't independent of that hybrid's. A relay comes back unchanged, so it can't change this energy. Any differences here only show which forms of the surface and the product each case's search found."], "members": [{"member": "H₂O", "note": "Its own record lists a doubt.", "r²SCAN+rVV10": 0.21, "HSE06-D3(BJ)": 0.52, "rev-vdW-DF2": 0.31, "RPBE": -0.19, "ωB97M-V on a cluster": 0.33}, {"member": "none", "r²SCAN+rVV10": 0.21, "HSE06-D3(BJ)": 0.52, "rev-vdW-DF2": 0.31, "RPBE": -0.19, "ωB97M-V on a cluster": 0.33}], "agreement": {"margin": 0.03, "all methods but RPBE and ωB97M-V on a cluster": {"on_each_member's_sign": {"agree": 2, "disagree": 0}, "on_each_pair's_order": {"agree": 0, "disagree": 0, "too_close_to_tell": 1}}, "all methods": {"on_each_member's_sign": {"agree": 0, "disagree": 2}, "on_each_pair's_order": {"agree": 0, "disagree": 0, "too_close_to_tell": 1}}, "HSE06-D3(BJ) against r²SCAN+rVV10": {"on_each_member's_sign": {"agree": 2, "disagree": 0}, "on_each_pair's_order": {"agree": 0, "disagree": 0, "too_close_to_tell": 1}, "mean_difference": 0.31, "mean_absolute_difference_as_percent_of_the_mean_size": 147.6, "mean_absolute_difference_in_changes_between_members_as_percent_of_their_mean_size": null}, "rev-vdW-DF2 against r²SCAN+rVV10": {"on_each_member's_sign": {"agree": 2, "disagree": 0}, "on_each_pair's_order": {"agree": 0, "disagree": 0, "too_close_to_tell": 1}, "mean_difference": 0.1, "mean_absolute_difference_as_percent_of_the_mean_size": 47.6, "mean_absolute_difference_in_changes_between_members_as_percent_of_their_mean_size": null}, "RPBE against r²SCAN+rVV10": {"on_each_member's_sign": {"agree": 0, "disagree": 2}, "on_each_pair's_order": {"agree": 0, "disagree": 0, "too_close_to_tell": 1}, "mean_difference": -0.4, "mean_absolute_difference_as_percent_of_the_mean_size": 190.5, "mean_absolute_difference_in_changes_between_members_as_percent_of_their_mean_size": null}, "ωB97M-V on a cluster against r²SCAN+rVV10": {"on_each_member's_sign": {"agree": 2, "disagree": 0}, "on_each_pair's_order": {"agree": 0, "disagree": 0, "too_close_to_tell": 1}, "mean_difference": 0.12, "mean_absolute_difference_as_percent_of_the_mean_size": 57.1, "mean_absolute_difference_in_changes_between_members_as_percent_of_their_mean_size": null}}}]}